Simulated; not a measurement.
{"formula": "Au2MnAl", "space_group": "P4/mmm", "property": "orbital make-up of the electronic states", "method": {"name": "r²SCAN, with Löwdin's projections of the states", "program": "our DFT code", "known_error": "In our tests on 61 crystals, our DFT code and VASP agreed within 0.05 eV on a centre and 1 point on a share nine times in ten, but another choice of orbitals often changes a share by 10 to 60% of itself, and typically moves a centre by 0.1 eV, or by 0.3 for an early metal's d and 0.7 for a metal's p."}, "notes": ["Our DFT code projects the states on free atoms' orbitals, made orthogonal by Löwdin's method, and our own script averages over energy, so counts and shares are approximate.", "A shell's centre is the mean energy of the middle 80% of its filled states, over all its element's atoms, and its marks are the means around their 10% and 90% points. Its count includes its share of the bonds, so a formally empty shell has one too.", "Energies are from the Fermi level, and states are counted down to −12 eV, or −17 for Al 3p. A shell may have gaps between its marks, so its centre is a mean and needn't be a level. Weight in a distant band can pull a mark far out, and the centre too.", "Densities of states are of both spins, and are converged to about 5%, except beside narrow peaks and in dips. Those at the Fermi level are averaged over about 0.1 eV, so beside a steep edge they take in its tail.", "The rest of the states lies in shells that aren't named, such as most elements' outer s, or in no orbital, as between the atoms. Most metals' empty p shells aren't projected on, so their neighbours' counts and shares take in part of that weight.", "These states are calculated without spin–orbit coupling, which would split Au 5d.", "The remaining notes are on the crystal's structure and ground state.", "r²SCAN can give a metal moments that are too large, or that the real one lacks, and can choose the wrong order."], "structure": {"cell": {"a": 4.33, "c": 3.438}, "sites": [["Au", "2e", 0, 0.5, 0.5], ["Mn", "1a", 0, 0, 0], ["Al", "1c", 0.5, 0.5, 0]], "relaxed_in": "r²SCAN", "starting_structure": "a calculated one from the Open Quantum Materials Database"}, "values": {"filled_shells": {"Au 5d": {"electrons_per_atom": 9.6, "centre_eV": -5.58, "lower_mark_eV": -7.0, "upper_mark_eV": -3.6}, "Mn 3d": {"electrons_per_atom": 5.5, "centre_eV": -3.54, "lower_mark_eV": -6.0, "upper_mark_eV": -2.0}, "Al 3p": {"electrons_per_atom": 2.6, "centre_eV": -4.52, "lower_mark_eV": -8.2, "upper_mark_eV": -0.8}}, "states_at_the_fermi_level_per_eV_per_atom": 0.28, "mean_states_per_eV_per_atom_in_ranges_from_the_fermi_level": {"−1.5 to 0 eV": 0.31, "−0.3 to 0 eV": 0.29, "0 to 0.3 eV": 0.28, "0 to 1.5 eV": 0.53}, "shares_at_the_fermi_level_percent": {"Mn 3d": 26, "Al 3p": 25, "Au 5d": 13, "the rest": 36}, "states_at_the_fermi_level_per_eV_per_atom_of_its_element": {"Au 5d": 0.071, "Mn 3d": 0.3, "Al 3p": 0.29}}, "ground_state": {"method": "r²SCAN", "program": "our DFT code", "energy_above_hull_meV_per_atom": 14, "magnetic_order": "antiferromagnetic"}, "notes_on_the_results": {"notes": ["Within 1.5 eV of the Fermi level the density of states, per eV and atom and averaged over about 0.1 eV, is highest (1.08) at +1.40 eV. Within 1.5 eV of the Fermi level it is lowest (0.26) at +0.25 eV."]}, "run_times": {"this_property": ["Our DFT code, r²SCAN single point with density of states (8 atoms, 360 k-points, 2,299-point k-mesh for the density of states, spin-polarised): 31 s on 16 vCPUs (AMD EPYC)."]}}